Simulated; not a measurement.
{"formula": "RbTl2RuF6", "space_group": "Pmmn", "property": "a calculation that gave no result", "of": {"calculation": "a calculation of field gradients", "settings": {"element": "Rb", "spin_orbit": false}}, "method": {"name": "a calculation of field gradients, for the crystal as relaxed in r²SCAN", "program": "dft"}, "notes": ["The remaining notes are on the crystal's structure and ground state.", "The magnetic orders were compared without spin–orbit coupling, which is strong on Ru, and can change which is lowest.", "r²SCAN can choose the wrong magnetic order, or give one to a crystal that really has none."], "caution": "The crystal's structure or ground state is in some doubt; see the notes after the results.", "structure": {"origin_choice": 2, "cell": {"a": 6.025, "b": 9.088, "c": 7.319}, "sites": [["Rb", "2a", 0.25, 0.25, 0.1826], ["Tl", "4e", 0.25, 0.0419, 0.6817], ["Ru", "2b", 0.25, 0.75, 0.309], ["F", "4e", 0.25, 0.5313, 0.3167], ["F", "4f", 0.4996, 0.25, 0.5056], ["F", "4f", 0.5042, 0.25, 0.8748]], "relaxed_in": "r²SCAN", "starting_structure": "a calculated one from the Alexandria database"}, "ground_state": {"method": "r²SCAN", "program": "dft", "energy_above_hull_meV_per_atom": 45, "magnetic_order": "antiferromagnetic", "kind_of_order_is_decided_in_this_method": false}, "notes_on_the_results": {"notes": ["The electrons settled in another state when they were calculated again.", "The remaining notes are on the crystal's structure and ground state.", "The magnetic order is undecided, since the lowest states are too close to rank with confidence.", "The gap depends on the order: in r²SCAN and on the same k-points, another state, with a net moment of 1.0 μB per formula unit, has a gap that is 0.06 eV narrower.", "Without a U, the gap in r²SCAN of a compound with moments on an open d shell can be several times too narrow."]}, "run_times": {"this_calculation": ["r²SCAN single point with electric field gradients (20 atoms, 96 k-points, spin-polarised): 38 s on 16 vCPUs (Intel Xeon)."]}}